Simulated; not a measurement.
{"formula": "GaN", "space_group": "P6_3mc", "property": "a dopant's or impurity's charge states, levels and formation energy", "of": {"defect": "interstitial Au"}, "series": ["Guests between the atoms in GaN (P6_3mc)", "Au between the atoms in different crystals"], "results": {"r²SCAN": {"method": {"name": "r²SCAN supercell at one k-point, searched from several starting structures in PBEsol, with more supplied afterwards, corrected for its size, and set against HSE06's band edges, with the energies of the states that are stable or nearly so from a larger supercell of 140 atoms", "program": "VASP 6.6.1 for the supercells and the alignment of the band edges, and our DFT code for the host's permittivities, gap in HSE06 and competing phases, with our own scripts for the search, the relaxations and the size correction", "known_error": "As it's run here, against 10 measured levels of interstitials (all in Si or Ge), this method was 0.08 eV off on average, or 7% of the gap (18% at worst), where guessing mid-gap is 27% off. Any that it didn't find in the gap (2) count as at its edge. That passed our mark. As it's run here, against 33 measured levels of 4d and 5d metals on a site (21 in Si or Ge), this method was 0.18 eV off on average, or 14% of the gap (35% at worst), and mostly too high, where guessing mid-gap is 26% off. Any that it didn't find in the gap (5) count as at its edge. That passed our mark. The tests of the method as it's run here weren't blind: the calculation, and our rules for which values count, were refined after results on those cases had been seen, though nothing was fitted to them. Formation energies were checked only for 8 interstitial 3d metals in Si, and were 0.43 eV (16%) from measured ones on average, and mostly too low.", "formation_energies": "They are VASP's, all lowered by 0.13 eV, which is our DFT code's difference from it on single points at a charge of +1, each with its own elements. That is because VASP's PAW files here are lighter."}, "values": {"host_band_gap_in_HSE06_eV": 3.21, "stable_charges": [1, 0], "further_charges_may_be_stable": true, "transition_levels": [{"charges": "+1/0", "above_valence_band_eV": 3.04, "below_conduction_band_eV": 0.17}], "formation_energy_with_fermi_level_at_valence_band_top_eV": {"+1": 5.52, "0": 8.56, "-1": 11.89}, "formation_energy_with_fermi_level_in_mid_gap_eV": 7.13, "growth_for_these_energies": {"favours_the_defect": "most", "chemical_potentials_from_elements_at_0_K_eV": {"Au": -0.17}, "in_equilibrium_with": ["N₂ gas at 1000 K and 1 bar", "solid AuGa from the Materials Project"]}, "unpaired_electrons": {"+1": 0, "0": 1}, "capture_of_a_carrier": {"charge_before": 0, "captures": "hole", "zero_phonon_line_eV": 3.04, "relaxation_energy_eV": 1.0, "mean_phonon_energy_meV": null, "huang_rhys_factor": null, "classical_barrier_to_nonradiative_capture_eV": null, "emission_peak_if_radiative_eV": 2.04, "emission_width_at_300_K_eV": null}}, "bader_charges": {"method": "Bader's partition of r²SCAN's density in our DFT code, on VASP's structures and spins, in units of e. They are usually much smaller than formal charges.", "by_the_cell's_charge": {"+2": {"guest": 0.19, "nearest_neighbours": [{"element": "Ga", "count": 1, "mean_charge": 1.6, "in_the_perfect_crystal": 1.67}, {"element": "N", "count": 2, "mean_charge": -1.33, "in_the_perfect_crystal": -1.67}]}, "+1": {"guest": 0.09, "nearest_neighbours": [{"element": "Ga", "count": 1, "mean_charge": 1.59, "in_the_perfect_crystal": 1.67}, {"element": "N", "count": 2, "mean_charge": -1.51, "in_the_perfect_crystal": -1.67}]}, "0": {"guest": 0.04, "nearest_neighbours": [{"element": "Ga", "count": 1, "mean_charge": 1.07, "in_the_perfect_crystal": 1.67}, {"element": "N", "count": 2, "mean_charge": -1.48, "in_the_perfect_crystal": -1.67}]}}}, "second_code": {"method": "Our DFT code repeated the stable states in r²SCAN as single points on VASP's structures and spins, with its own PAW files and its own energies of the elements. It then searched each for a lower electronic state, with the spin free and the atoms held. The structures, the band edges, any change in a larger supercell and any hydrogen-like estimate are taken from the first calculation, so those aren't checked.", "levels_above_valence_band": {"(+1/0)": {"VASP_eV": 3.04, "dft_eV": 3.06, "difference_as_percent_of_the_gap": 0.4}}, "formation_energy_from_the_elements_in_mid_gap": {"VASP_eV": 7.09, "dft_eV": 6.95, "difference_as_percent": -1.9}, "search_by_charge": {"+2": "It found no state more than 0.05 eV lower.", "+1": "It found no state more than 0.05 eV lower.", "0": "It found no state more than 0.05 eV lower."}}}, "HSE06": {"method": {"name": "HSE06 supercell at one k-point, with the atoms relaxed from where r²SCAN left them after a search in PBEsol, and from the structures that were supplied afterwards, and corrected for its size, with r²SCAN's changes of energy in a larger supercell of 140 atoms", "program": "Our DFT code, after the semilocal runs in VASP 6.6.1, with our own scripts for the search, the relaxations and the size correction", "known_error": "As it's run here, against 9 measured levels of interstitials (all in Si or Ge), this method was 0.13 eV off on average, or 12% of the gap (28% at worst), where guessing mid-gap is 26% off. Any that it didn't find in the gap (2) count as at its edge. That missed our pass mark, since it lacked over a fifth of the levels. It gave no value for 1 more. As it's run here, against 33 measured levels of 4d and 5d metals on a site (21 in Si or Ge), this method was 0.12 eV off on average, or 10% of the gap (32% at worst), and mostly too high, where guessing mid-gap is 26% off. Any that it didn't find in the gap (6) count as at its edge. That passed our mark. The tests of the method as it's run here weren't blind: the calculation, and our rules for which values count, were refined after results on those cases had been seen, though nothing was fitted to them."}, "values": {"host_band_gap_eV": 3.21, "stable_charges": [1, 0], "further_charges_may_be_stable": true, "transition_levels": [{"charges": "+1/0", "above_valence_band_eV": 3.18, "below_conduction_band_eV": 0.03}]}}, "DD-RSH-CAM": {"method": {"name": "DD-RSH-CAM supercell at one k-point, with the atoms relaxed from where r²SCAN left them after a search in PBEsol, and from the structures that were supplied afterwards, and corrected for its size, with r²SCAN's changes of energy in a larger supercell of 140 atoms", "program": "Our DFT code, after the semilocal runs in VASP 6.6.1, with our own scripts for the search, the relaxations and the size correction", "known_error": "As it's run here, against 9 measured levels of interstitials (all in Si or Ge), this method was 0.23 eV off on average, or 20% of the gap (54% at worst), and mostly too high, where guessing mid-gap is 26% off. Any that it didn't find in the gap (2) count as at its edge. That missed our pass mark, since it lacked over a fifth of the levels. It gave no value for 1 more. As it's run here, against 31 measured levels of 4d and 5d metals on a site (21 in Si or Ge), this method was 0.17 eV off on average, or 13% of the gap (32% at worst), and mostly too high, where guessing mid-gap is 25% off. Any that it didn't find in the gap (6) count as at its edge. That passed our mark. It gave no value for 2 more. The tests of the method as it's run here weren't blind: the calculation, and our rules for which values count, were refined after results on those cases had been seen, though nothing was fitted to them."}, "values": {"host_band_gap_eV": 3.63, "stable_charges": [1, 0], "further_charges_may_be_stable": true, "transition_levels": [{"charges": "+1/0", "rests_on": "a hydrogen-like model with r²SCAN's band mass", "above_valence_band_eV": 3.61, "below_conduction_band_eV": 0.03, "kind": "shallow donor"}]}}}, "agreement": "The functionals r²SCAN, HSE06 and DD-RSH-CAM agree that this defect can turn positive (a donor level), and that it is stable at a charge of +1 and 0. A level counts here however deep it is, and needn't dope the crystal. Further charges may be stable in each. The one level that can be compared is (+1/0): r²SCAN, HSE06 and DD-RSH-CAM put it 95%, 99% and 99% of the way up their gaps, and differ by 4% of the gap. In DD-RSH-CAM it is taken as shallow, with a hydrogen-like model's depth. These results aren't independent: they share the structures that were supplied, the hybrids otherwise start from r²SCAN's structures and spins, or from each other's, and try no other charge, and r²SCAN takes HSE06's band edges. At a charge of +3 their spins differ, with a net moment of 0 μB in r²SCAN, 2 μB in HSE06 and 2 μB in DD-RSH-CAM.", "formation_energy_from_the_elements_in_mid_gap": {"about": "The guest comes from its element at 0 K, and any atom that it replaces returns to its own, so no compound limits their chemical potentials. The Fermi level is in the middle of HSE06's gap, and each method has its own lowest charge there. The elements have r²SCAN's structures and magnetic orders in each method, but for weak moments and moves worth under 0.05 eV, and any change that r²SCAN found in a larger supercell is added in each, unless the notes on HSE06 say otherwise. Unless it's noted otherwise, the r²SCAN and rev-vdW-DF2 values are VASP's, shifted by our DFT code's difference from it on single points in r²SCAN. The HSE06 value comes from the same code and supercells as its levels, with no dispersion forces. The rev-vdW-DF2 value comes from single points in VASP on r²SCAN's structures and spins, at each charge within 0.5 eV of the lowest in r²SCAN. HSE06's and rev-vdW-DF2's formation energies haven't been checked against measurements.", "r²SCAN": {"program": "VASP, shifted towards our DFT code", "charge": 1, "energy_eV": 6.95}, "HSE06": {"program": "our DFT code", "charge": 1, "energy_eV": 7.08, "by_charge_with_fermi_level_at_valence_band_top_eV": {"+1": 5.48, "0": 8.66}}, "rev-vdW-DF2": {"program": "VASP, shifted towards our DFT code", "charge": 1, "energy_eV": 6.96}, "agreement": {"on_the_sign": "they agree", "spread_eV": 0.13, "spread_as_percent_of_the_mean_size": 2}}, "explaining_quantities": {"about": "These are for the first supercell, and the charges that came out stable, except those whose energy is only an estimate. Each functional relaxes from the last one's structure, and stops once it's predicted to gain under 8 meV more (16 in r²SCAN, after its first step), so distances may be a few hundredths of an Å off its own minimum, or still the last one's. One k-point can split bonds that should be equal, by as much as 6% for a soft centre in a narrow gap, and so a splitting of that size doesn't show a real distortion. A guest's move off its site may be false too. Orbitals are Kohn–Sham ones at the supercell's one k-point, which misses the band edges, and count from that functional's own valence-band top with no correction for the cell's charge, so they aren't transition levels. The nearest atoms needn't all be bonded.", "host_band_edges_on_r²SCAN's_structure_with_the_mean_potentials_aligned": {"r²SCAN": {"valence_band_top_eV": 0.0, "conduction_band_bottom_eV": 2.33}, "HSE06": {"valence_band_top_eV": -0.56, "conduction_band_bottom_eV": 2.65}}, "host_static_permittivity_in_r²SCAN_principal_values": [9.6, 9.6, 10.6], "r²SCAN": {"moments_and_shares": "within VASP's atomic spheres", "by_charge": {"+2": {"is_settled": false, "nearest_atoms_Å": {"N": [1.91, 2.09], "Ga": [2.32, 2.41]}, "largest_move_of_a_host_atom_Å": 1.12, "the_cell's_moment_μB": 1, "moment_on_the_guest_μB": 0.1, "highest_filled_orbital": {"eV": -0.23, "percent_on_the_guest": 6}, "lowest_empty_orbital": {"eV": 0.82, "percent_on_the_guest": 18}}, "+1": {"nearest_atoms_Å": {"N": [1.96, 2.1], "Ga": [2.26, 2.43]}, "largest_move_of_a_host_atom_Å": 1.19, "the_cell's_moment_μB": 0, "highest_filled_orbital": {"eV": -0.12, "percent_on_the_guest": 13}, "lowest_empty_orbital": {"eV": 3.31, "percent_on_the_guest": 3}}, "0": {"nearest_atoms_Å": {"N": [1.99, 2.05], "Ga": [2.27, 2.53]}, "largest_move_of_a_host_atom_Å": 1.1, "the_cell's_moment_μB": 1, "moment_on_the_guest_μB": 0.0, "highest_filled_orbital": {"eV": 1.95, "percent_on_the_guest": 2}, "lowest_empty_orbital": {"eV": 2.99, "percent_on_the_guest": 3}}}}, "HSE06": {"moments_and_shares": "Hirshfeld's and Voronoi's, in our DFT code", "by_charge": {"+3": {"is_settled": false, "nearest_atoms_Å": {"Ga": [2.4, 2.4, 2.41, 2.43], "N": [2.58, 2.89, 2.93, 2.96]}, "largest_move_of_a_host_atom_Å": 2.74, "the_cell's_moment_μB": 2, "moment_on_the_guest_μB": 0.04, "highest_filled_orbital": {"eV": 0.17, "percent_on_the_guest": 10}, "lowest_empty_orbital": {"eV": 2.71, "percent_on_the_guest": 7}}, "+1": {"nearest_atoms_Å": {"N": [1.94, 2.07], "Ga": [2.28, 2.43]}, "largest_move_of_a_host_atom_Å": 1.2, "the_cell's_moment_μB": 0, "highest_filled_orbital": {"eV": -0.1, "percent_on_the_guest": 16}, "lowest_empty_orbital": {"eV": 4.22, "percent_on_the_guest": 2}}, "0": {"nearest_atoms_Å": {"N": [1.97, 2.02], "Ga": [2.3, 2.52]}, "largest_move_of_a_host_atom_Å": 1.09, "the_cell's_moment_μB": 1, "moment_on_the_guest_μB": 0.02, "highest_filled_orbital": {"eV": 2.3, "percent_on_the_guest": 2}, "lowest_empty_orbital": {"eV": 3.9, "percent_on_the_guest": 2}}}}, "DD-RSH-CAM": {"moments_and_shares": "Hirshfeld's and Voronoi's, in our DFT code", "by_charge": {"+3": {"is_settled": false, "nearest_atoms_Å": {"Ga": [2.38, 2.39, 2.4, 2.45], "N": [2.8, 2.87, 2.95]}, "largest_move_of_a_host_atom_Å": 3.07, "the_cell's_moment_μB": 2, "moment_on_the_guest_μB": 0.01, "highest_filled_orbital": {"eV": -0.1, "percent_on_the_guest": 9}, "lowest_empty_orbital": {"eV": 3.5, "percent_on_the_guest": 0}}, "+1": {"nearest_atoms_Å": {"N": [1.95, 2.07], "Ga": [2.28, 2.42]}, "largest_move_of_a_host_atom_Å": 1.2, "the_cell's_moment_μB": 0, "highest_filled_orbital": {"eV": -0.07, "percent_on_the_guest": 18}, "lowest_empty_orbital": {"eV": 4.74, "percent_on_the_guest": 2}}}}}, "structure": {"host": {"relaxed_in": "r²SCAN", "relaxed_by": "our DFT code", "cell": {"a": 3.184, "c": 5.184}, "sites": [["Ga", "2b", "1/3", "2/3", 0], ["N", "2b", "1/3", "2/3", 0.3768]], "starting_structure": "a calculated one from the Materials Project"}, "defect_in_r²SCAN": {"supercell_vectors_Å": [[9.552, 0.0, 0.0], [4.776, 8.272, 0.0], [0.0, 0.0, 10.369]], "the_16_nearest_atoms_from_the_guest_by_charge_Å": {"+2, not settled": [["N", -0.98, 0.58, 1.53], ["N", 1.01, -0.59, -1.74], ["Ga", -0.86, 0.5, -2.1], ["Ga", 1.33, -0.78, 1.85], ["N", 2.61, 0.34, 0.97], ["Ga", 0.97, -2.44, -1.02], ["Ga", 2.6, 0.38, -1.03], ["N", 1.0, -2.45, 0.97], ["Ga", -2.4, -0.64, 1.74], ["Ga", -0.65, 2.4, 1.74], ["N", -2.36, -0.6, -1.82], ["N", -0.67, 2.36, -1.82], ["N", 0.95, 3.1, 0.95], ["N", -2.21, -2.38, 0.95], ["Ga", -2.22, -2.37, -1.01], ["Ga", 0.94, 3.12, -1.01]], "+1": [["N", -0.58, 0.35, 1.85], ["N", 1.09, -0.62, -1.68], ["Ga", -0.83, 0.5, -2.04], ["Ga", 1.21, -0.69, 1.99], ["Ga", 1.03, -2.44, -0.89], ["Ga", 2.64, 0.34, -0.89], ["N", 1.07, -2.44, 1.1], ["N", 2.66, 0.31, 1.1], ["Ga", -2.22, -0.62, 1.83], ["Ga", -0.57, 2.25, 1.83], ["N", -2.32, -0.62, -1.74], ["N", -0.61, 2.36, -1.74], ["Ga", -2.15, -2.38, -0.91], ["Ga", 1.0, 3.09, -0.9], ["N", -2.14, -2.4, 1.06], ["N", 1.01, 3.07, 1.06]], "0": [["N", 0.91, -1.77, -0.11], ["N", -1.11, 1.72, -0.11], ["Ga", 1.11, 1.51, 1.29], ["Ga", -0.76, -2.29, 0.75], ["Ga", 0.92, -1.35, -2.03], ["Ga", -2.44, 0.59, 0.74], ["Ga", -0.77, 1.57, -2.03], ["N", -2.37, -1.29, 0.08], ["N", 0.88, 0.58, -2.56], ["N", 2.58, 1.6, 0.07], ["N", 0.95, 0.65, 2.97], ["Ga", -2.31, -1.25, -1.88], ["Ga", 2.5, -2.21, 0.73], ["Ga", 2.45, 1.51, -1.87], ["N", -0.74, -2.19, -2.56], ["N", -2.35, 0.57, -2.54]]}}}, "notes": {"on all the methods": ["Charges from +3 to −1 were calculated, in a supercell of 72 atoms whose images lie 9.6 Å apart. There, at one mean-value k-point, away from Γ, VASP relaxed 67 defect structures with PBEsol, and then, with r²SCAN, the best at each charge that the defect held. A relaxation stops, often at its first step in the second functional, once it is predicted to gain under 4 meV more in the first or 8 meV in the second (16 after its first step), and that gain is counted. One that runs out of steps may have up to 50 meV left. The size correction (after Kumagai and Oba) uses a static permittivity of 9.6 to 10.6 by axis. Of the structures in PBEsol, 36 began from random places, at charges of +2, +1 and 0, and four of these came to no usable end. Where PBEsol left other forms near the best there, the lowest few were relaxed in r²SCAN too. Last, eight in PBEsol began from the best structure of a nearby charge, which led to a lower state at a charge of −1. That stage, with its finds carried to nearby charges, lowered the first supercell's own state by 0.63 eV at +1 and 0.28 eV at −1. After all that, three more structures were supplied, since other runs of ours suggested a lower state or a further stable charge. At +3 and +2 there were three from a separate search of ours for the same defect, in r²SCAN and HSE06, whose moves of the atoms were copied from a wider supercell. Each was relaxed in r²SCAN in the first supercell and, if it was sound there, in the larger one, which decides. That lowered r²SCAN's own state by 1.12 eV at +3 and 0.55 eV at +2. No such find was supplied at other charges, whose changes in the larger supercell stay as they were.", "But for what was supplied, only its likeliest places and some random ones were calculated, so a lower one may have been missed.", "A guest that takes a host atom's site, and leaves that atom between the others, can count as this defect too, but the search often misses such forms. The values aren't compared with those of the two as separate defects, which may cost less.", "Only the nearest neighbours are listed, so longer bonds may be left out.", "Every value leaves out spin–orbit coupling, which in r²SCAN hardly changes the host's gap. It is strong in the 5d shell of Au, so any level or spin that involves that shell is less sure.", "The host was relaxed with its symmetry kept. On a coarser k-mesh that both codes took, VASP's gap with the supercell's PAW files differs from our DFT code's in HSE06 by −0.009 eV (−0.3%), and in DD-RSH-CAM by −0.003 eV (−0.1%).", "DD-RSH-CAM's share of exact exchange comes from the electronic permittivity in r²SCAN, and wasn't made self-consistent. Fitted to the screening in the random-phase approximation on r²SCAN's bands, its inverse range is 1.44 Å⁻¹.", "The search can still miss a lower structure. In 91 settled defects of a random sample, twelve further random starting structures at each charge that they held lowered the least energy at some Fermi level by over 0.1 eV in 11, in r²SCAN's first supercell. The median of those falls was 0.4 eV (17% of the gap), and the largest 1.9 eV. Counting unstable charges too, 27 of 424 states fell by over 0.1 eV. This record's values include no such further random structures.", "At a charge of −1, the search's last stage replaced its earlier state, for a gain of under 0.5 eV. That earlier state could still be the lower in a larger supercell or a hybrid.", "To scale any error here, 0.1 eV is 3.1% of this crystal's gap in HSE06. The tests and other runs of ours that the methods' notes cite mostly used earlier builds of the programs."], "on r²SCAN": ["At a charge of +3, HSE06's search found another spin lower, by up to 0.75 eV. That may not have been run or counted in r²SCAN, so its energy there may be too high, and a level wrong or missing.", "Aligned by the mean electrostatic potential, HSE06's valence-band top lies 0.56 eV below r²SCAN's, and its conduction-band bottom 0.32 eV above r²SCAN's, whose gap is 2.33 eV with the supercell's settings. Unless it is said below, a deep level stays put while those edges move, so its depth changes by that edge's shift.", "With r²SCAN, VASP also relaxed the states that are stable or nearly so in a larger supercell, of 140 atoms whose images lie 12.2 Å apart, and corrected them likewise. That changed their energies by −0.02 eV at +3, −0.14 eV at +2, +0.01 eV at +1, −0.31 eV at 0 and −0.34 eV at −1. The results include those changes, while the structures are the first cell's. Any other charge takes the change of the nearest one that was repeated. Counting from the valence-band top, the first cell alone gave (+3/+1) at 0.00 eV; (+1/0) shallow, about 0.026 eV from the conduction-band bottom by a hydrogen-like model. Not all of that is settled. A still larger cell might move (+2/+1) and (+1/0) by up to as much again, either way.", "No negative state was found to be stable in the gap (though the crossing (0/−1) lies only 0.12 eV inside the conduction band).", "At a charge of +2, with one unpaired electron and 60% of the atoms' spin on one N, it has 2 N at 1.91 to 2.09 Å and 1 Ga at 2.32 Å, and one Ga atom has moved 1.1 Å away from it. At a charge of +1, it has 2 N at 1.96 to 2.10 Å and 1 Ga at 2.26 Å, and one Ga atom has moved 1.2 Å away from it. At a charge of 0, with one unpaired electron and 38% of the atoms' spin on one Ga, it has 2 N at 1.99 to 2.05 Å and 1 Ga at 2.27 Å, and one Ga atom has moved 1.1 Å away from it.", "At a charge of +3 it or the atoms near it can rearrange, but the best such structure that was found misses being stable by 0.11 eV where it comes nearest: it has 4 Ga at 2.38 to 2.45 Å, and one N atom has moved 3.2 Å away from it, and two N have formed a bond of 1.26 Å.", "From its element at 0 K, whatever else that would form, it costs 0.17 eV less.", "At a charge of 0 the defect can capture a hole from the valence-band top, which frees 3.04 eV. The atoms then move, by 22.7 amu^½ Å in mass-weighted distance, and give 1.00 eV to phonons, so the emission peaks at 2.04 eV. That relaxation includes its change of −0.33 eV from the first supercell to the larger one in r²SCAN, since that cell changed the two charges' energies unequally. Of the first supercell's 1.33 eV, 0.14 eV is the correction for the cell's size, mostly for the ions' polarisation beyond it. The motion and its forces are only those within the cell. Any error in HSE06's gap passes into these energies. So this capture's relaxation probably includes a step from one well to another, which one pair of parabolas doesn't describe, and no phonon energy, Huang–Rhys factor, barrier or width is given. This isn't the light of a transition within Au's own d or f shells, which wasn't calculated. In our tests of an earlier version of this method in GaN, emission peaks were 0.15 to 0.9 eV too low, or 4 to 26% of its gap.", "Where Au has a partly filled d or f shell, its levels are less sure, since r²SCAN misplaces such a shell.", "At a charge of +2 the last hole lies on the host, is repelled by the defect, and is bound by less than the valence-band top moves from r²SCAN to HSE06, so that charge isn't counted. Whether a charge more positive than +1 is stable isn't known, since that turns on an energy that this method can't give.", "These numbers aren't settled, and are only for information. With the Fermi level at the valence-band top, the formation energy came out at 5.48 eV at a charge of +3 and 5.38 eV at +2. Counted from the valence-band top, the runs put the level (+2/+1) at 0.14 eV.", "N₂ is taken as no richer than at 1000 K and 1 bar, and all else is at 0 K.", "HSE06 often makes so wide a gap too narrow, by a few tenths of an eV or, in the widest, by over 2 eV, so levels may lie further from one edge or both than is given, and one just inside the true gap may be missed. The edges' error also passes into the formation energies of charged states, and of those with a shallow or localised carrier.", "The chemical potentials rest on energies at 0 K in r²SCAN, by our DFT code, of the elements, the host and any competing phases, each relaxed within its symmetry and searched for lower magnetic states in small cells. Those phases were picked from lists of known and predicted crystals by earlier calculations and learned potentials' estimates, so one may have been missed. Unmeasured cells that seem to be only the host with a little of the guest weren't counted."], "on HSE06": ["Our DFT code then relaxed the perfect cell and eight of the defect's structures in HSE06, on the same lattice. The perfect cell's atoms hardly moved. The valence-band top and the gap of 3.21 eV are HSE06's by our DFT code for the crystal's own cell, whose atoms were relaxed likewise, but on a k-mesh and with its symmetry kept. That hardly changed the gap.", "A charge of +3 isn't counted, since in r²SCAN the last carrier at +2 lies on the host, and is repelled by the defect.", "At each structure's end our DFT code searched for a lower electronic state, with the net spin free. The atoms were held in that search, so it can miss a state that is lower only once they have moved. At a charge of +3 the state that counts is that search's, with two unpaired electrons, and lies 0.75 eV below the state with no net spin from which the search began, which is part of its gain on relaxing.", "Last, this hybrid relaxed the defect straight from each supplied structure. At +3 and +2 that gave the state that counts, whose gain on relaxing is from there.", "With r²SCAN, VASP also relaxed the states that are stable or nearly so in a larger supercell, of 140 atoms whose images lie 12.2 Å apart, and corrected them likewise. That changed their energies by −0.02 eV at +3, −0.14 eV at +2, +0.01 eV at +1, −0.31 eV at 0 and −0.34 eV at −1. HSE06 wasn't run in that cell, and its energies at those charges are given the same changes. A still larger cell might move a level by up to as much again, either way. Any other charge takes the change of the nearest one that was repeated. But the hybrid's state takes −0.22 eV at +3 instead, which is r²SCAN's change for another of its structures or spins.", "As the Fermi level rises through the gap, the defect's charge seems to go from +3 to +1, then 0. (+3/+1) isn't settled, and came out 0.18 eV above the valence-band top and 3.03 eV below the conduction-band bottom. It takes more than one electron at once (negative U), and there the charge +2 lies 0.16 eV higher. (+1/0) lies 3.18 eV above the valence-band top and 0.03 eV below the conduction-band bottom. No negative state was found to be stable in the gap (though the crossing (0/−1) lies only 0.16 eV inside the conduction band).", "Counting from the valence-band top, the study from r²SCAN's energies, in the same gap, has (+2/+1) at 0.14 eV; (+1/0) at 3.04 eV. Not all of that study's levels are settled.", "At a charge of +3, with two unpaired electrons and 71% of the atoms' spin on two N, it has 4 Ga at 2.40 to 2.43 Å and 2 N at 2.58 to 2.89 Å, and one N atom has moved 2.7 Å away from it, and two N have formed a bond of 1.26 Å. At a charge of +1, it has 2 N at 1.94 to 2.07 Å and 1 Ga at 2.28 Å, and one Ga atom has moved 1.2 Å away from it. At a charge of 0, with one unpaired electron and 31% of the atoms' spin on one Ga, it has 2 N at 1.97 to 2.02 Å and 1 Ga at 2.30 Å, and one Ga atom has moved 1.1 Å away from it.", "The defect's own relaxation in HSE06 gained 1.05 eV at +3, 0.21 eV at +2, 0.02 eV at +1, 0.02 eV at 0 and 0.02 eV at −1.", "The following capture's numbers are only for information, and aren't settled, since one of its two states isn't counted as stable. At a charge of +3 the defect can capture an electron from the conduction-band bottom, which frees 2.87 eV. The atoms then rearrange, by 15.5 amu^½ Å in mass-weighted distance, and give 1.62 eV to phonons, so the emission peaks at 1.25 eV. Of that relaxation, 0.12 eV is the correction for the cell's size, mostly for the ions' polarisation beyond it. The motion and its forces are only those within the cell. An atom moves by 1.5 Å or more, even to the nearest copy of the final structure. Any error in HSE06's gap passes into these energies. So this capture's relaxation may include a step from one well to another, which one pair of parabolas doesn't describe, and no phonon energy, Huang–Rhys factor, barrier or width is given. This capture is at the level (+3/+2), 0.34 eV above the valence-band top and 2.87 eV below the conduction-band bottom. That isn't among the levels above, since the state at a charge of +2 misses being stable by 0.16 eV where it comes nearest. In that state, with one unpaired electron and 61% of the atoms' spin on one N, it has 2 N at 1.90 to 2.08 Å, and one Ga atom has moved 1.1 Å away from it.", "Where Au has a partly filled d or f shell, its levels are less sure, since its starting structures and spins come mostly from semilocal functionals, and a hybrid too can misplace such a shell. That near the valence-band top, and at so high a charge, (+3/+1) may not lie in the gap at all, given the error of the correction for the cell's size.", "HSE06 often makes so wide a gap too narrow, by a few tenths of an eV or, in the widest, by over 2 eV, so levels may lie further from one edge or both than is given, and one just inside the true gap may be missed.", "The search can miss holes that are trapped on separate anions, and the hybrid was given a further start for them only where its notes say so, on one choice of atoms. So a state with several holes may lie lower than any here, by some tenths of an eV or more, which would move or add levels on the valence band's side.", "At a charge of +3 it has in effect taken one N's site in the first supercell, so the atom without a site is the host's."], "on DD-RSH-CAM": ["Our DFT code then relaxed the perfect cell and eight of the defect's structures in DD-RSH-CAM, on the same lattice. The perfect cell's atoms hardly moved. The valence-band top and the gap of 3.63 eV are DD-RSH-CAM's by our DFT code for the crystal's own cell, whose atoms were relaxed likewise, but on a k-mesh and with its symmetry kept. That hardly changed the gap. DD-RSH-CAM's share of exact exchange falls from 100% at short range to 18% at long range, which is the inverse of the crystal's electronic permittivity, and is half way between at 0.3 Å.", "A charge of +3 isn't counted, since in r²SCAN the last carrier at +2 lies on the host, and is repelled by the defect.", "At each structure's end our DFT code searched for a lower electronic state, with the net spin free. The atoms were held in that search, so it can miss a state that is lower only once they have moved. At a charge of +3 the state that counts is that search's, with two unpaired electrons, and lies 0.72 eV below the state with no net spin from which the search began, which is part of its gain on relaxing.", "Last, this hybrid relaxed the defect straight from each supplied structure. At +3 and +2 that gave the state that counts, whose gain on relaxing is from there.", "With r²SCAN, VASP also relaxed the states that are stable or nearly so in a larger supercell, of 140 atoms whose images lie 12.2 Å apart, and corrected them likewise. That changed their energies by −0.02 eV at +3, −0.14 eV at +2, +0.01 eV at +1, −0.31 eV at 0 and −0.34 eV at −1. DD-RSH-CAM wasn't run in that cell, and its energies at those charges are given the same changes. A still larger cell might move a level by up to as much again, either way. Any other charge takes the change of the nearest one that was repeated.", "As the Fermi level rises through the gap, the defect's charge seems to go from +3 to +1, then 0. (+3/+1) isn't settled, and came out 0.65 eV above the valence-band top and 2.98 eV below the conduction-band bottom. It takes more than one electron at once (negative U), and there the charge +2 lies 0.25 eV higher. (+1/0) is shallow: no deeper state of its electron was found, and a hydrogen-like model with a calculated band mass of 0.19 free-electron masses binds it by roughly 0.026 eV. No negative state was found to be stable in the gap (though the crossing (+1/−1) lies only 0.13 eV inside the conduction band).", "Counting from the valence-band top, the study from r²SCAN's energies, in HSE06's gap of 3.2 eV, has (+2/+1) at 0.14 eV; (+1/0) at 3.04 eV. That puts (+2/+1) 3.07 eV and (+1/0) 0.17 eV below HSE06's conduction-band bottom. Not all of that study's levels are settled.", "At a charge of +3, with two unpaired electrons and 74% of the atoms' spin on two N, it has 4 Ga at 2.38 to 2.45 Å and 2 N at 2.80 to 2.87 Å, and one N atom has moved 3.1 Å away from it, and two N have formed a bond of 1.25 Å. At a charge of +1, it has 2 N at 1.95 to 2.07 Å and 1 Ga at 2.28 Å, and one Ga atom has moved 1.2 Å away from it.", "At a charge of −1 it can rearrange, but the best such structure that was found misses being stable by 0.29 eV where it comes nearest: it has 2 N at 1.99 to 2.05 Å and 1 Ga at 2.31 Å, and one Ga atom has moved 1.2 Å away from it.", "The defect's own relaxation in DD-RSH-CAM gained 1.18 eV at +3, 0.22 eV at +2, 0.02 eV at +1, 0.02 eV at 0 and 0.03 eV at −1.", "The following capture's numbers are only for information, and aren't settled, since one of its two states isn't counted as stable. At a charge of +3 the defect can capture an electron from the conduction-band bottom, which frees 2.74 eV. The atoms then rearrange, by 16.3 amu^½ Å in mass-weighted distance, and give 1.36 eV to phonons, so the emission peaks at 1.37 eV. Of that relaxation, 0.10 eV is the correction for the cell's size, mostly for the ions' polarisation beyond it. The motion and its forces are only those within the cell. An atom moves by 1.5 Å or more, even to the nearest copy of the final structure. Any error in DD-RSH-CAM's gap passes into these energies. So this capture's relaxation may include a step from one well to another, which one pair of parabolas doesn't describe, and no phonon energy, Huang–Rhys factor, barrier or width is given. This capture is at the level (+3/+2), 0.90 eV above the valence-band top and 2.74 eV below the conduction-band bottom. That isn't among the levels above, since the state at a charge of +2 misses being stable by 0.25 eV where it comes nearest. In that state, with one unpaired electron and 65% of the atoms' spin on one N, it has 2 N at 1.91 to 2.08 Å, and one Ga atom has moved 1.1 Å away from it.", "Where Au has a partly filled d or f shell, its levels are less sure, since its starting structures and spins come mostly from semilocal functionals, and a hybrid too can misplace such a shell.", "A shallow level's depth isn't the hybrid's own, since the model takes the mass and permittivity that the study in r²SCAN used.", "The search can miss holes that are trapped on separate anions, and the hybrid was given a further start for them only where its notes say so, on one choice of atoms. So a state with several holes may lie lower than any here, by some tenths of an eV or more, which would move or add levels on the valence band's side.", "No charge more positive than +3 was calculated, though it may reach one, so a level may be missing, and the formation energy too high.", "At a charge of +3 it has in effect taken one N's site in the first supercell, so the atom without a site is the host's."]}, "run_times": ["HSE06 single point, with a search for lower states, in our DFT code (72 atoms): 183 s on 8 vCPUs (AMD EPYC).", "HSE06 relaxation, with a search for lower states, in our DFT code, 2 runs (72 to 73 atoms): 93 to 727 s each on 8 vCPUs (AMD EPYC, Intel Xeon).", "HSE06 band edges of the host in our DFT code (4 atoms): 6 s on 16 vCPUs (AMD EPYC).", "HSE06 relaxation of the host's own cell in our DFT code (4 atoms): 14 s on 8 vCPUs (Intel Xeon).", "HSE06 band edges of the host in our DFT code (4 atoms): 13 s on 8 vCPUs (AMD EPYC).", "HSE06 relaxation, with a search for lower states, in our DFT code, 4 runs (73 atoms): 12 to 22 s each on one H200.", "DD-RSH-CAM single point, with a search for lower states, in our DFT code (72 atoms): 326 s on 8 vCPUs (AMD EPYC).", "DD-RSH-CAM relaxation, with a search for lower states, in our DFT code, 2 runs (72 to 73 atoms): 157 to 1,475 s each on 8 vCPUs (AMD EPYC, Intel Xeon).", "DD-RSH-CAM band edges of the host in our DFT code (4 atoms): 7 s on 16 vCPUs (AMD EPYC).", "DD-RSH-CAM relaxation of the host's own cell in our DFT code (4 atoms): 15 s on 8 vCPUs (AMD EPYC).", "DD-RSH-CAM band edges of the host in our DFT code (4 atoms): 21 s on 8 vCPUs (Intel Xeon).", "DD-RSH-CAM relaxation, with a search for lower states, in our DFT code, 4 runs (73 atoms): 28 to 44 s each on one H200.", "HSE06 relaxation, with a search for lower states, in our DFT code, 3 runs (73 atoms): 25 to 43 s each on one H100.", "HSE06 single point, with a search for lower states, in our DFT code (73 atoms): 23 s on one H100.", "DD-RSH-CAM relaxation, with a search for lower states, in our DFT code, 4 runs (73 atoms): 31 to 131 s each on one H100.", "DD-RSH-CAM single point, with a search for lower states, in our DFT code (73 atoms): 34 s on one H100.", "HSE06 single point of a reference in our DFT code (1 atoms): 36 s on 8 vCPUs (AMD EPYC).", "r²SCAN single point, with a search for lower states, in our DFT code, 4 runs (72 to 73 atoms): 39 to 92 s each on 8 vCPUs (AMD EPYC, Intel Xeon).", "r²SCAN single point of a reference in our DFT code (1 atoms): 6 s on 8 vCPUs (Intel Xeon).", "G₀W₀ of the host in our DFT code (4 atoms): 4 s on 32 vCPUs (AMD EPYC).", "G₀W₀ of a doped supercell in our DFT code (73 atoms): 47 s on 16 vCPUs (AMD EPYC)."]}